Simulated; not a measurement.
{"formula": "BeSiN2", "space_group": "Pna2_1", "property": "the elastic constants, and the bulk, shear and Young's moduli, in HSE06", "method": {"name": "small strains in HSE06, starting from the crystal as relaxed in HSE06", "program": "dft", "run_in": "HSE06", "as_run": ["The DFT code strained the relaxed crystal in HSE06. Its stresses are corrected for a coarse k-mesh by runs of r²SCAN."], "in_general": "The crystal is relaxed in HSE06, with D3 dispersion if its ground state is in HSE06+D3 or has layers, chains or molecules, and strained slightly along each independent direction, in its magnetic order. Each cell's atoms are relaxed on a coarse k-mesh, and r²SCAN's change of stress on a fine one corrects for that, except in magnetic, correlated or nearly gapless insulators. The moduli are Hill's means at 0 K. The DFT code relaxes the crystal and each strained cell's atoms, and gives the stresses. Our own scripts combine them and fit the constants."}, "notes": ["The DFT code strained the relaxed crystal in HSE06. Its stresses are corrected for a coarse k-mesh by runs of r²SCAN."], "structure": {"cell": {"a": 4.962, "b": 5.729, "c": 4.66}, "sites": [["Be", "4a", 0.083, 0.1252, 0], ["Si", "4a", 0.0854, 0.625, -0.0005], ["N", "4a", 0.0843, 0.1278, 0.3792], ["N", "4a", 0.0793, 0.6224, 0.3745]], "relaxed_in": "HSE06", "starting_structure": "a measured one from the Crystallography Open Database"}, "values": {"bulk_modulus_in_HSE06_in_GPa": 240, "shear_modulus_in_HSE06_in_GPa": 188, "Young's_modulus_in_HSE06_in_GPa": 446}, "notes_on_the_results": {"notes": ["Elastic constants in GPa (atoms relaxed under strains of about 1%, x along a and y in the plane of a and b): C₁₁ = 530, C₁₂ = 129, C₁₃ = 84.7, C₂₂ = 493, C₂₃ = 83.2, C₃₃ = 545, C₄₄ = 168, C₅₅ = 160, C₆₆ = 194.", "A polycrystal, by Hill's mean: bulk modulus 240 GPa, shear modulus 188 GPa, Young's modulus 446 GPa, Poisson's ratio 0.19.", "Held at HSE06's lattice and not its own, and with its atoms relaxed, r²SCAN gives a bulk modulus of 242 GPa and a shear modulus of 190 GPa."]}, "run_times": {"this_calculation": ["r²SCAN relaxation in a fixed cell for the elastic constants, 7 runs (16 atoms, 150 k-points): from 13 s (3 steps) to 43 s (5 steps) on 4 vCPUs, summing to 2.8 min.", "HSE06 relaxation in a fixed cell for the elastic constants, 6 runs (16 atoms, 36 k-points, 2 steps): 6 to 18 s each on 16 vCPUs, summing to 63 s.", "r²SCAN single point for the elastic constants, 12 runs (16 atoms): from 5 s (36 k-points) to 19 s (150 k-points) on 4 vCPUs, summing to 2.0 min.", "Together these used 36 vCPU-minutes."]}}